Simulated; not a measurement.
{"material": "amorphous Ta₀.₈Si₀.₂O₁.₄₆N₀.₆₃ on GaN", "family": "amorphous insulators on GaN and silicon carbide", "design": {"channel": "GaN", "host": "Ta", "guest": "Si", "share": 0.2, "nitrogen": 0.3}, "what": "one periodic stack of amorphous Ta₀.₈Si₀.₂O₁.₄₆N₀.₆₃ and GaN(0001), with two interfaces", "formula": "Ga120Ta28H18N144O57Si7", "method": "Quenched from the melt with the learned potential PET-MAD, and partly relaxed in r²SCAN with the channel's inner planes held. The barriers use this stack's line-up, HSE06 edges for the channel, and dielectric-dependent PBE0 edges for the vibrating glass. The channel is two mirrored halves, whose backs are capped with hydrogen and face each other across a gap.", "check_against_measurements": {"summary": "Barriers for holes were compared with 18 photoemission values from three groups, mostly of simple oxides on GaN. A change of insulator within one group's values was 0.63 eV off, against 1.03 eV for predicting no change, but among the metal oxides alone it was hardly better than predicting no change. Barriers for electrons failed the same check (1.6 eV off, no better than no change), and oxynitrides, the interface's own dipole and the other properties are unchecked.", "properties": {"barrier for holes": {"bar": "missed, with an error in a change of 0.63 eV, where 0.5 was allowed and predicting no change gives 1.03", "least_change_taken_as_resolved": "0.65 eV"}}, "failed": {"barrier for electrons": "an error in a change of 1.63 eV, against a bar of 0.50 and 1.60 for predicting no change"}}, "known_limit": "Against 12 measured cases on GaN and SiC, ten of this method's conduction edges were within about 0.8 eV, as often high as low. MgO's was about 3 eV too low, and that of an oxide of Al and Ti 1.5 eV too high. So a change in the barrier for electrons between insulators was no better than predicting none.", "caveats": ["By our own rule, a cell is partly crystallised if its cations' strongest Bragg peak is over half a perfect crystal's. Glassy ones have 0.15 to 0.4 of it, and some lie between.", "The hybrid's gaps of these glasses can miss those of real films by about 2 eV either way. Silica's is 9.9 eV against a measured 8.9 (Afanas'ev and Stesmans, 2000), and MgO's barriers on GaN are 2.3 eV for holes and 0.1 for electrons, against a measured 1.2 and 2.8 (Supardan and colleagues, 2019)."], "against_photoemission": "This very pair wasn't compared. In the check's Ta₂O₅ on GaN, the insulator's conduction edge over the channel's valence edge is 0.78 eV above one group's measured value, and the barrier for holes is 0.44 eV above one group's measured value. Nitrogen moves the valence edge, and this design may miss by another amount.", "quench_ps": 13.8, "partly_crystallised": false, "strongest_bragg_peak_of_the_cations": 0.265, "barriers_ev": {"electrons": 1.039, "holes": -0.06}, "r2scan_gap_at_one_k_point_ev": 1.877, "largest_force_left_ev_angstrom": 0.471, "structure_from_learned_potential": {"lattice_angstrom": [[9.567, 5.524, 0.0], [-9.567, 5.524, 0.0], [0.0, 0.0, 47.009]], "sites_fractional": [["Ga", 0.9981, 0.5024, 0.5981], ["Ga", 0.1758, 0.8461, 0.5998], ["Ga", 0.9897, 0.9862, 0.5996], ["Ga", 0.1669, 0.3366, 0.5954], ["Ga", 0.3318, 0.6672, 0.5941], ["Ga", 0.3392, 0.1712, 0.5954], ["Ga", 0.4981, 0.5026, 0.5962], ["Ga", 0.6627, 0.8359, 0.6013], ["Ga", 0.5051, 0.0063, 0.5969], ["Ga", 0.6649, 0.3376, 0.593], ["Ga", 0.8371, 0.6739, 0.5921], ["Ga", 0.836, 0.1719, 0.5964], ["N", 0.1648, 0.6726, 0.5852], ["N", 0.339, 0.0035, 0.5829], ["N", 0.1609, 0.1603, 0.5857], ["N", 0.333, 0.5006, 0.5816], ["N", 0.5028, 0.8368, 0.5838], ["N", 0.4983, 0.3394, 0.5809], ["N", 0.6686, 0.6745, 0.5847], ["N", 0.8297, 0.997, 0.585], ["N", 0.6699, 0.1718, 0.5826], ["N", 0.8361, 0.5065, 0.5822], ["N", 0.0078, 0.8355, 0.5828], ["N", 1.0, 0.339, 0.5826], ["Ga", 0.1655, 0.6678, 0.5424], ["Ga", 0.3341, 0.9998, 0.5416], ["Ga", 0.1654, 0.1652, 0.5425], ["Ga", 0.3332, 0.4996, 0.5408], ["Ga", 0.5017, 0.8345, 0.5419], ["Ga", 0.4992, 0.3341, 0.5404], ["Ga", 0.6659, 0.6682, 0.5417], ["Ga", 0.8325, 0.9987, 0.5426], ["Ga", 0.667, 0.1666, 0.5412], ["Ga", 0.8345, 0.5005, 0.5407], ["Ga", 0.0028, 0.8351, 0.5412], ["Ga", 0.9997, 0.3342, 0.5414], ["N", 0.0, 0.5, 0.528], ["N", 0.1667, 0.8333, 0.528], ["N", 0.0, 0.0, 0.528], ["N", 0.1667, 0.3333, 0.528], ["N", 0.3333, 0.6667, 0.528], ["N", 0.3333, 0.1667, 0.528], ["N", 0.5, 0.5, 0.528], ["N", 0.6667, 0.8333, 0.528], ["N", 0.5, 0.0, 0.528], ["N", 0.6667, 0.3333, 0.528], ["N", 0.8333, 0.6667, 0.528], ["N", 0.8333, 0.1667, 0.528], ["Ga", 0.0, 0.5, 0.4864], ["Ga", 0.1667, 0.8333, 0.4864], ["Ga", 0.0, 0.0, 0.4864], ["Ga", 0.1667, 0.3333, 0.4864], ["Ga", 0.3333, 0.6667, 0.4864], ["Ga", 0.3333, 0.1667, 0.4864], ["Ga", 0.5, 0.5, 0.4864], ["Ga", 0.6667, 0.8333, 0.4864], ["Ga", 0.5, 0.0, 0.4864], ["Ga", 0.6667, 0.3333, 0.4864], ["Ga", 0.8333, 0.6667, 0.4864], ["Ga", 0.8333, 0.1667, 0.4864], ["N", 0.1667, 0.6667, 0.4727], ["N", 0.3333, 1.0, 0.4727], ["N", 0.1667, 0.1667, 0.4727], ["N", 0.3333, 0.5, 0.4727], ["N", 0.5, 0.8333, 0.4727], ["N", 0.5, 0.3333, 0.4727], ["N", 0.6667, 0.6667, 0.4727], ["N", 0.8333, 1.0, 0.4727], ["N", 0.6667, 0.1667, 0.4727], ["N", 0.8333, 0.5, 0.4727], ["N", 0.0, 0.8333, 0.4727], ["N", 1.0, 0.3333, 0.4727], ["Ga", 0.1667, 0.6667, 0.4311], ["Ga", 0.3333, 1.0, 0.4311], ["Ga", 0.1667, 0.1667, 0.4311], ["Ga", 0.3333, 0.5, 0.4311], ["Ga", 0.5, 0.8333, 0.4311], ["Ga", 0.5, 0.3333, 0.4311], ["Ga", 0.6667, 0.6667, 0.4311], ["Ga", 0.8333, 1.0, 0.4311], ["Ga", 0.6667, 0.1667, 0.4311], ["Ga", 0.8333, 0.5, 0.4311], ["Ga", 0.0, 0.8333, 0.4311], ["Ga", 1.0, 0.3333, 0.4311], ["N", 0.0, 0.5, 0.4175], ["N", 0.1667, 0.8333, 0.4175], ["N", 0.0, 0.0, 0.4175], ["N", 0.1667, 0.3333, 0.4175], ["N", 0.3333, 0.6667, 0.4175], ["N", 0.3333, 0.1667, 0.4175], ["N", 0.5, 0.5, 0.4175], ["N", 0.6667, 0.8333, 0.4175], ["N", 0.5, 0.0, 0.4175], ["N", 0.6667, 0.3333, 0.4175], ["N", 0.8333, 0.6667, 0.4175], ["N", 0.8333, 0.1667, 0.4175], ["Ga", 0.0, 0.5, 0.3759], ["Ga", 0.1667, 0.8333, 0.3759], ["Ga", 0.0, 0.0, 0.3759], ["Ga", 0.1667, 0.3333, 0.3759], ["Ga", 0.3333, 0.6667, 0.3759], ["Ga", 0.3333, 0.1667, 0.3759], ["Ga", 0.5, 0.5, 0.3759], ["Ga", 0.6667, 0.8333, 0.3759], ["Ga", 0.5, 0.0, 0.3759], ["Ga", 0.6667, 0.3333, 0.3759], ["Ga", 0.8333, 0.6667, 0.3759], ["Ga", 0.8333, 0.1667, 0.3759], ["N", 0.1667, 0.6667, 0.3622], ["N", 0.3333, 1.0, 0.3622], ["N", 0.1667, 0.1667, 0.3622], ["N", 0.3333, 0.5, 0.3622], ["N", 0.5, 0.8333, 0.3622], ["N", 0.5, 0.3333, 0.3622], ["N", 0.6667, 0.6667, 0.3622], ["N", 0.8333, 1.0, 0.3622], ["N", 0.6667, 0.1667, 0.3622], ["N", 0.8333, 0.5, 0.3622], ["N", 0.0, 0.8333, 0.3622], ["N", 1.0, 0.3333, 0.3622], ["H", 0.3333, 1.0, 0.3406], ["H", 0.1667, 0.1667, 0.3406], ["H", 0.3333, 0.5, 0.3406], ["H", 0.5, 0.8333, 0.3406], ["H", 0.6667, 0.6667, 0.3406], ["H", 0.6667, 0.1667, 0.3406], ["H", 0.8333, 0.5, 0.3406], ["H", 0.0, 0.8333, 0.3406], ["H", 1.0, 0.3333, 0.3406], ["Ga", 0.0041, 0.5111, 0.9962], ["Ga", 0.1657, 0.8391, 0.0001], ["Ga", 0.9885, 0.0003, 0.9986], ["Ga", 0.1595, 0.3363, 0.0006], ["Ga", 0.3306, 0.6741, 0.0035], ["Ga", 0.3241, 0.1665, 0.0019], ["Ga", 0.4929, 0.5011, 0.0019], ["Ga", 0.6555, 0.8359, 0.0], ["Ga", 0.4996, 0.0088, 0.0022], ["Ga", 0.6637, 0.3416, 0.9977], ["Ga", 0.8253, 0.6703, 0.9964], ["Ga", 0.8309, 0.1746, 0.0008], ["N", 0.1618, 0.6711, 0.0139], ["N", 0.3305, 0.0033, 0.0148], ["N", 0.1549, 0.168, 0.014], ["N", 0.3273, 0.5019, 0.0144], ["N", 0.4968, 0.8409, 0.0154], ["N", 0.4952, 0.3349, 0.013], ["N", 0.6617, 0.669, 0.0133], ["N", 0.8252, 0.003, 0.0131], ["N", 0.6667, 0.1787, 0.0146], ["N", 0.8344, 0.508, 0.0104], ["N", 0.9924, 0.834, 0.0124], ["N", 0.9968, 0.3437, 0.0133], ["Ga", 0.1647, 0.6666, 0.0553], ["Ga", 0.3329, 0.9998, 0.0558], ["Ga", 0.1643, 0.1665, 0.0553], ["Ga", 0.3323, 0.4995, 0.0558], ["Ga", 0.5006, 0.8348, 0.0562], ["Ga", 0.5002, 0.3331, 0.0551], ["Ga", 0.6673, 0.6674, 0.0549], ["Ga", 0.8328, 0.0006, 0.0548], ["Ga", 0.6673, 0.1689, 0.0554], ["Ga", 0.8342, 0.5014, 0.0536], ["Ga", 0.9984, 0.8331, 0.0543], ["Ga", 0.9996, 0.3354, 0.0549], ["N", 0.0, 0.5, 0.0689], ["N", 0.1667, 0.8333, 0.0689], ["N", 0.0, 0.0, 0.0689], ["N", 0.1667, 0.3333, 0.0689], ["N", 0.3333, 0.6667, 0.0689], ["N", 0.3333, 0.1667, 0.0689], ["N", 0.5, 0.5, 0.0689], ["N", 0.6667, 0.8333, 0.0689], ["N", 0.5, 0.0, 0.0689], ["N", 0.6667, 0.3333, 0.0689], ["N", 0.8333, 0.6667, 0.0689], ["N", 0.8333, 0.1667, 0.0689], ["Ga", 0.0, 0.5, 0.1105], ["Ga", 0.1667, 0.8333, 0.1105], ["Ga", 0.0, 0.0, 0.1105], ["Ga", 0.1667, 0.3333, 0.1105], ["Ga", 0.3333, 0.6667, 0.1105], ["Ga", 0.3333, 0.1667, 0.1105], ["Ga", 0.5, 0.5, 0.1105], ["Ga", 0.6667, 0.8333, 0.1105], ["Ga", 0.5, 0.0, 0.1105], ["Ga", 0.6667, 0.3333, 0.1105], ["Ga", 0.8333, 0.6667, 0.1105], ["Ga", 0.8333, 0.1667, 0.1105], ["N", 0.1667, 0.6667, 0.1241], ["N", 0.3333, 1.0, 0.1241], ["N", 0.1667, 0.1667, 0.1241], ["N", 0.3333, 0.5, 0.1241], ["N", 0.5, 0.8333, 0.1241], ["N", 0.5, 0.3333, 0.1241], ["N", 0.6667, 0.6667, 0.1241], ["N", 0.8333, 1.0, 0.1241], ["N", 0.6667, 0.1667, 0.1241], ["N", 0.8333, 0.5, 0.1241], ["N", 0.0, 0.8333, 0.1241], ["N", 1.0, 0.3333, 0.1241], ["Ga", 0.1667, 0.6667, 0.1657], ["Ga", 0.3333, 1.0, 0.1657], ["Ga", 0.1667, 0.1667, 0.1657], ["Ga", 0.3333, 0.5, 0.1657], ["Ga", 0.5, 0.8333, 0.1657], ["Ga", 0.5, 0.3333, 0.1657], ["Ga", 0.6667, 0.6667, 0.1657], ["Ga", 0.8333, 1.0, 0.1657], ["Ga", 0.6667, 0.1667, 0.1657], ["Ga", 0.8333, 0.5, 0.1657], ["Ga", 0.0, 0.8333, 0.1657], ["Ga", 1.0, 0.3333, 0.1657], ["N", 0.0, 0.5, 0.1794], ["N", 0.1667, 0.8333, 0.1794], ["N", 0.0, 0.0, 0.1794], ["N", 0.1667, 0.3333, 0.1794], ["N", 0.3333, 0.6667, 0.1794], ["N", 0.3333, 0.1667, 0.1794], ["N", 0.5, 0.5, 0.1794], ["N", 0.6667, 0.8333, 0.1794], ["N", 0.5, 0.0, 0.1794], ["N", 0.6667, 0.3333, 0.1794], ["N", 0.8333, 0.6667, 0.1794], ["N", 0.8333, 0.1667, 0.1794], ["Ga", 0.0, 0.5, 0.221], ["Ga", 0.1667, 0.8333, 0.221], ["Ga", 0.0, 0.0, 0.221], ["Ga", 0.1667, 0.3333, 0.221], ["Ga", 0.3333, 0.6667, 0.221], ["Ga", 0.3333, 0.1667, 0.221], ["Ga", 0.5, 0.5, 0.221], ["Ga", 0.6667, 0.8333, 0.221], ["Ga", 0.5, 0.0, 0.221], ["Ga", 0.6667, 0.3333, 0.221], ["Ga", 0.8333, 0.6667, 0.221], ["Ga", 0.8333, 0.1667, 0.221], ["N", 0.1667, 0.6667, 0.2346], ["N", 0.3333, 1.0, 0.2346], ["N", 0.1667, 0.1667, 0.2346], ["N", 0.3333, 0.5, 0.2346], ["N", 0.5, 0.8333, 0.2346], ["N", 0.5, 0.3333, 0.2346], ["N", 0.6667, 0.6667, 0.2346], ["N", 0.8333, 1.0, 0.2346], ["N", 0.6667, 0.1667, 0.2346], ["N", 0.8333, 0.5, 0.2346], ["N", 0.0, 0.8333, 0.2346], ["N", 1.0, 0.3333, 0.2346], ["H", 0.3333, 1.0, 0.2563], ["H", 0.1667, 0.1667, 0.2563], ["H", 0.3333, 0.5, 0.2563], ["H", 0.5, 0.8333, 0.2563], ["H", 0.6667, 0.6667, 0.2563], ["H", 0.6667, 0.1667, 0.2563], ["H", 0.8333, 0.5, 0.2563], ["H", 0.0, 0.8333, 0.2563], ["H", 1.0, 0.3333, 0.2563], ["O", 0.5434, 0.0201, 0.6357], ["N", 0.3684, 0.0461, 0.6979], ["O", 0.2595, 0.5777, 0.7443], ["O", 0.3163, 0.6104, 0.6864], ["O", 0.5392, 0.9145, 0.8744], ["N", 0.0626, 0.5761, 0.8953], ["Ta", 0.5692, 0.4133, 0.6578], ["Ta", 0.6774, 0.1953, 0.9431], ["N", 0.0014, 0.3853, 0.858], ["Ta", 0.5832, 0.1639, 0.7094], ["O", 0.4758, 0.2898, 0.8489], ["N", 0.6257, 0.8101, 0.9599], ["Ta", 0.3467, 0.2059, 0.8796], ["O", 0.9631, 0.4997, 0.637], ["N", 0.16, 0.1271, 0.8559], ["N", 0.2355, 0.0108, 0.7984], ["O", 0.5992, 0.8139, 0.833], ["Ta", 0.9417, 0.74, 0.8763], ["O", 0.7506, 0.5086, 0.677], ["Ta", 0.4125, 0.749, 0.8201], ["O", 0.2048, 0.9158, 0.6375], ["O", 0.5282, 0.5472, 0.6899], ["O", 0.2541, 0.1315, 0.7401], ["Si", 0.329, 0.5157, 0.7664], ["O", 0.7639, 0.928, 0.9058], ["Ta", 0.9667, 0.9401, 0.6716], ["O", 0.4941, 0.3389, 0.9085], ["O", 0.4655, 0.4939, 0.9617], ["O", 0.7073, 0.2037, 0.7403], ["N", 0.9534, 0.9618, 0.9575], ["Si", 0.0967, 0.5677, 0.8592], ["O", 0.0503, 0.2612, 0.9049], ["N", 0.9265, 0.2813, 0.8007], ["O", 0.1293, 0.3444, 0.9618], ["N", 0.6641, 0.3566, 0.9558], ["O", 0.3052, 0.3675, 0.8799], ["O", 0.3828, 0.0499, 0.8755], ["N", 0.3888, 0.6182, 0.7951], ["O", 0.3959, 0.1902, 0.633], ["O", 0.3284, 0.8432, 0.9107], ["Ta", 0.8452, 0.4157, 0.8811], ["Si", 0.2318, 0.9879, 0.7217], ["N", 0.5066, 0.5234, 0.6365], ["O", 0.3482, 0.6865, 0.9648], ["O", 0.4483, 0.4951, 0.7492], ["Ta", 0.0896, 0.9859, 0.8236], ["O", 0.0947, 0.8631, 0.8545], ["Si", 0.084, 0.2802, 0.7999], ["O", 0.5364, 0.3097, 0.7217], ["O", 0.7197, 0.5243, 0.816], ["O", 0.6045, 0.645, 0.9171], ["O", 0.6224, 0.8295, 0.6457], ["N", 0.8501, 0.1627, 0.6362], ["Ta", 0.6806, 0.0496, 0.6617], ["Ta", 0.6055, 0.3325, 0.8187], ["O", 0.5382, 0.0532, 0.9645], ["O", 0.1548, 0.3591, 0.6336], ["Ta", 0.4213, 0.3958, 0.7144], ["Ta", 0.72, 0.9234, 0.865], ["O", 0.2674, 0.1297, 0.9651], ["Ta", 0.1329, 0.9894, 0.9422], ["O", 0.8591, 0.0253, 0.6803], ["O", 0.2363, 0.3653, 0.7098], ["O", 0.0355, 0.5768, 0.6978], ["N", 0.7373, 0.2985, 0.8476], ["O", 0.3946, 0.2851, 0.6778], ["O", 0.1133, 0.7286, 0.7932], ["Si", 0.4547, 0.9746, 0.8923], ["O", 0.0466, 0.5464, 0.9545], ["Ta", 0.9237, 0.6383, 0.8073], ["N", 0.7049, 0.2425, 0.6776], ["Ta", 0.8459, 0.3317, 0.7671], ["O", 0.2414, 0.893, 0.7481], ["N", 0.1164, 0.1118, 0.6585], ["O", 0.8751, 0.5123, 0.7751], ["O", 0.5806, 0.1041, 0.9096], ["N", 0.7798, 0.5391, 0.8964], ["O", 0.3455, 0.6588, 0.6325], ["Ta", 0.2618, 0.1938, 0.7781], ["N", 0.9599, 0.5958, 0.8471], ["O", 0.9109, 0.8654, 0.6335], ["O", 0.9948, 0.389, 0.7421], ["O", 0.3833, 0.8753, 0.7966], ["N", 0.9963, 0.3424, 0.6852], ["Ta", 0.4438, 0.6261, 0.9416], ["N", 0.2097, 0.3447, 0.7742], ["Ta", 0.1268, 0.2768, 0.8663], ["Ta", 0.8918, 0.4474, 0.6732], ["O", 0.7776, 0.6566, 0.9559], ["O", 0.8518, 0.3235, 0.9146], ["O", 0.6697, 0.2541, 0.792], ["O", 0.8327, 0.2013, 0.9618], ["O", 0.6651, 0.3775, 0.6302], ["Ta", 0.4607, 0.65, 0.6588], ["N", 0.0696, 0.1181, 0.7995], ["O", 0.4421, 0.2924, 0.7928], ["O", 0.2699, 0.5309, 0.9204], ["O", 0.9269, 0.8084, 0.8086], ["N", 0.0911, 0.926, 0.6988], ["Ta", 0.2776, 0.0707, 0.663], ["N", 0.8405, 0.1013, 0.8507], ["O", 0.5857, 0.9909, 0.6972], ["N", 0.0347, 0.8112, 0.9127], ["O", 0.1688, 0.3563, 0.8287], ["N", 0.1684, 0.8444, 0.9602], ["Si", 0.2473, 0.8756, 0.7827], ["Ta", 0.6444, 0.485, 0.9273], ["Ta", 0.1456, 0.7289, 0.9271], ["O", 0.8275, 0.8139, 0.8659], ["Ta", 0.02, 0.2304, 0.658], ["O", 0.2194, 0.1013, 0.9104], ["Ta", 0.1503, 0.4915, 0.7105], ["Ta", 0.074, 0.4015, 0.9304], ["O", 0.2519, 0.6593, 0.8461], ["Ta", 0.7739, 0.8284, 0.9381], ["Si", 0.8641, 0.257, 0.8366]]}, "structure_after_r2scan": {"lattice_angstrom": [[9.567, 5.524, 0.0], [-9.567, 5.524, 0.0], [0.0, 0.0, 47.009]], "sites_fractional": [["Ga", 0.9996, 0.4999, 0.5984], ["Ga", 0.1792, 0.8401, 0.5984], ["Ga", 0.0196, 0.0077, 0.6002], ["Ga", 0.1725, 0.3366, 0.5959], ["Ga", 0.3368, 0.665, 0.595], ["Ga", 0.3478, 0.1714, 0.5953], ["Ga", 0.5024, 0.4992, 0.5967], ["Ga", 0.6728, 0.8359, 0.5939], ["Ga", 0.5082, 0.0046, 0.5971], ["Ga", 0.6726, 0.339, 0.5932], ["Ga", 0.8437, 0.6788, 0.6], ["Ga", 0.8394, 0.1692, 0.5971], ["N", 0.1688, 0.6678, 0.5848], ["N", 0.343, 0.0017, 0.5825], ["N", 0.1777, 0.1705, 0.5834], ["N", 0.3378, 0.4998, 0.5818], ["N", 0.5056, 0.8355, 0.5831], ["N", 0.5055, 0.3385, 0.5809], ["N", 0.6734, 0.6695, 0.5843], ["N", 0.8447, 0.0003, 0.5842], ["N", 0.6742, 0.1699, 0.5828], ["N", 0.8411, 0.512, 0.5836], ["N", 0.0115, 0.8398, 0.5847], ["N", 0.0036, 0.3369, 0.5832], ["Ga", 0.1659, 0.6668, 0.5424], ["Ga", 0.3343, 0.9998, 0.5415], ["Ga", 0.1676, 0.1667, 0.542], ["Ga", 0.3338, 0.4992, 0.5411], ["Ga", 0.5004, 0.834, 0.5413], ["Ga", 0.4998, 0.3339, 0.5406], ["Ga", 0.6678, 0.666, 0.5419], ["Ga", 0.8361, 0.0008, 0.542], ["Ga", 0.6675, 0.1666, 0.5415], ["Ga", 0.8355, 0.5032, 0.542], ["Ga", 0.0017, 0.8347, 0.5428], ["Ga", 0.0003, 0.3343, 0.5419], ["N", 0.0, 0.5, 0.528], ["N", 0.1667, 0.8333, 0.528], ["N", 0.0, 0.0, 0.528], ["N", 0.1667, 0.3333, 0.528], ["N", 0.3333, 0.6667, 0.528], ["N", 0.3333, 0.1667, 0.528], ["N", 0.5, 0.5, 0.528], ["N", 0.6667, 0.8333, 0.528], ["N", 0.5, 0.0, 0.528], ["N", 0.6667, 0.3333, 0.528], ["N", 0.8333, 0.6667, 0.528], ["N", 0.8333, 0.1667, 0.528], ["Ga", 0.0, 0.5, 0.4864], ["Ga", 0.1667, 0.8333, 0.4864], ["Ga", 0.0, 0.0, 0.4864], ["Ga", 0.1667, 0.3333, 0.4864], ["Ga", 0.3333, 0.6667, 0.4864], ["Ga", 0.3333, 0.1667, 0.4864], ["Ga", 0.5, 0.5, 0.4864], ["Ga", 0.6667, 0.8333, 0.4864], ["Ga", 0.5, 0.0, 0.4864], ["Ga", 0.6667, 0.3333, 0.4864], ["Ga", 0.8333, 0.6667, 0.4864], ["Ga", 0.8333, 0.1667, 0.4864], ["N", 0.1667, 0.6667, 0.4727], ["N", 0.3333, 1.0, 0.4727], ["N", 0.1667, 0.1667, 0.4727], ["N", 0.3333, 0.5, 0.4727], ["N", 0.5, 0.8333, 0.4727], ["N", 0.5, 0.3333, 0.4727], ["N", 0.6667, 0.6667, 0.4727], ["N", 0.8333, 1.0, 0.4727], ["N", 0.6667, 0.1667, 0.4727], ["N", 0.8333, 0.5, 0.4727], ["N", 0.0, 0.8333, 0.4727], ["N", 1.0, 0.3333, 0.4727], ["Ga", 0.1667, 0.6667, 0.4311], ["Ga", 0.3333, 1.0, 0.4311], ["Ga", 0.1667, 0.1667, 0.4311], ["Ga", 0.3333, 0.5, 0.4311], ["Ga", 0.5, 0.8333, 0.4311], ["Ga", 0.5, 0.3333, 0.4311], ["Ga", 0.6667, 0.6667, 0.4311], ["Ga", 0.8333, 1.0, 0.4311], ["Ga", 0.6667, 0.1667, 0.4311], ["Ga", 0.8333, 0.5, 0.4311], ["Ga", 0.0, 0.8333, 0.4311], ["Ga", 1.0, 0.3333, 0.4311], ["N", 0.0, 0.5, 0.4175], ["N", 0.1667, 0.8333, 0.4175], ["N", 0.0, 0.0, 0.4175], ["N", 0.1667, 0.3333, 0.4175], ["N", 0.3333, 0.6667, 0.4175], ["N", 0.3333, 0.1667, 0.4175], ["N", 0.5, 0.5, 0.4175], ["N", 0.6667, 0.8333, 0.4175], ["N", 0.5, 0.0, 0.4175], ["N", 0.6667, 0.3333, 0.4175], ["N", 0.8333, 0.6667, 0.4175], ["N", 0.8333, 0.1667, 0.4175], ["Ga", 0.0, 0.5, 0.3759], ["Ga", 0.1667, 0.8333, 0.3759], ["Ga", 0.0, 0.0, 0.3759], ["Ga", 0.1667, 0.3333, 0.3759], ["Ga", 0.3333, 0.6667, 0.3759], ["Ga", 0.3333, 0.1667, 0.3759], ["Ga", 0.5, 0.5, 0.3759], ["Ga", 0.6667, 0.8333, 0.3759], ["Ga", 0.5, 0.0, 0.3759], ["Ga", 0.6667, 0.3333, 0.3759], ["Ga", 0.8333, 0.6667, 0.3759], ["Ga", 0.8333, 0.1667, 0.3759], ["N", 0.1667, 0.6667, 0.3622], ["N", 0.3333, 1.0, 0.3622], ["N", 0.1667, 0.1667, 0.3622], ["N", 0.3333, 0.5, 0.3622], ["N", 0.5, 0.8333, 0.3622], ["N", 0.5, 0.3333, 0.3622], ["N", 0.6667, 0.6667, 0.3622], ["N", 0.8333, 1.0, 0.3622], ["N", 0.6667, 0.1667, 0.3622], ["N", 0.8333, 0.5, 0.3622], ["N", 0.0, 0.8333, 0.3622], ["N", 1.0, 0.3333, 0.3622], ["H", 0.3333, 1.0, 0.3406], ["H", 0.1667, 0.1667, 0.3406], ["H", 0.3333, 0.5, 0.3406], ["H", 0.5, 0.8333, 0.3406], ["H", 0.6667, 0.6667, 0.3406], ["H", 0.6667, 0.1667, 0.3406], ["H", 0.8333, 0.5, 0.3406], ["H", 0.0, 0.8333, 0.3406], ["H", 1.0, 0.3333, 0.3406], ["Ga", 0.0038, 0.5049, 0.996], ["Ga", 0.1651, 0.8333, 0.0004], ["Ga", 0.9887, 0.9948, 0.998], ["Ga", 0.1582, 0.3316, 0.0001], ["Ga", 0.3308, 0.6693, 0.0026], ["Ga", 0.3229, 0.1615, 0.0015], ["Ga", 0.492, 0.4962, 0.0018], ["Ga", 0.6561, 0.8309, 0.9995], ["Ga", 0.497, 0.0039, 0.0023], ["Ga", 0.6642, 0.3366, 0.9972], ["Ga", 0.8248, 0.6639, 0.9965], ["Ga", 0.8291, 0.1671, 0.0017], ["N", 0.1622, 0.6654, 0.0138], ["N", 0.3288, 0.9989, 0.0151], ["N", 0.1545, 0.164, 0.0136], ["N", 0.3262, 0.4974, 0.0143], ["N", 0.4968, 0.8366, 0.0148], ["N", 0.4949, 0.33, 0.0127], ["N", 0.6612, 0.664, 0.0133], ["N", 0.8257, 0.9968, 0.0132], ["N", 0.6651, 0.1734, 0.0146], ["N", 0.8344, 0.5028, 0.0106], ["N", 0.9926, 0.8293, 0.0125], ["N", 0.9951, 0.3379, 0.0132], ["Ga", 0.165, 0.666, 0.0552], ["Ga", 0.3327, 0.9995, 0.0558], ["Ga", 0.1641, 0.166, 0.055], ["Ga", 0.332, 0.4991, 0.0556], ["Ga", 0.5005, 0.8342, 0.0558], ["Ga", 0.5001, 0.3324, 0.0549], ["Ga", 0.6672, 0.6668, 0.0548], ["Ga", 0.8328, 0.9994, 0.0548], ["Ga", 0.6668, 0.1684, 0.0554], ["Ga", 0.8343, 0.5008, 0.0535], ["Ga", 0.9983, 0.8325, 0.0542], ["Ga", 0.9996, 0.3351, 0.0548], ["N", 0.0, 0.5, 0.0689], ["N", 0.1667, 0.8333, 0.0689], ["N", 0.0, 0.0, 0.0689], ["N", 0.1667, 0.3333, 0.0689], ["N", 0.3333, 0.6667, 0.0689], ["N", 0.3333, 0.1667, 0.0689], ["N", 0.5, 0.5, 0.0689], ["N", 0.6667, 0.8333, 0.0689], ["N", 0.5, 0.0, 0.0689], ["N", 0.6667, 0.3333, 0.0689], ["N", 0.8333, 0.6667, 0.0689], ["N", 0.8333, 0.1667, 0.0689], ["Ga", 0.0, 0.5, 0.1105], ["Ga", 0.1667, 0.8333, 0.1105], ["Ga", 0.0, 0.0, 0.1105], ["Ga", 0.1667, 0.3333, 0.1105], ["Ga", 0.3333, 0.6667, 0.1105], ["Ga", 0.3333, 0.1667, 0.1105], ["Ga", 0.5, 0.5, 0.1105], ["Ga", 0.6667, 0.8333, 0.1105], ["Ga", 0.5, 0.0, 0.1105], ["Ga", 0.6667, 0.3333, 0.1105], ["Ga", 0.8333, 0.6667, 0.1105], ["Ga", 0.8333, 0.1667, 0.1105], ["N", 0.1667, 0.6667, 0.1241], ["N", 0.3333, 1.0, 0.1241], ["N", 0.1667, 0.1667, 0.1241], ["N", 0.3333, 0.5, 0.1241], ["N", 0.5, 0.8333, 0.1241], ["N", 0.5, 0.3333, 0.1241], ["N", 0.6667, 0.6667, 0.1241], ["N", 0.8333, 1.0, 0.1241], ["N", 0.6667, 0.1667, 0.1241], ["N", 0.8333, 0.5, 0.1241], ["N", 0.0, 0.8333, 0.1241], ["N", 1.0, 0.3333, 0.1241], ["Ga", 0.1667, 0.6667, 0.1657], ["Ga", 0.3333, 1.0, 0.1657], ["Ga", 0.1667, 0.1667, 0.1657], ["Ga", 0.3333, 0.5, 0.1657], ["Ga", 0.5, 0.8333, 0.1657], ["Ga", 0.5, 0.3333, 0.1657], ["Ga", 0.6667, 0.6667, 0.1657], ["Ga", 0.8333, 1.0, 0.1657], ["Ga", 0.6667, 0.1667, 0.1657], ["Ga", 0.8333, 0.5, 0.1657], ["Ga", 0.0, 0.8333, 0.1657], ["Ga", 1.0, 0.3333, 0.1657], ["N", 0.0, 0.5, 0.1794], ["N", 0.1667, 0.8333, 0.1794], ["N", 0.0, 0.0, 0.1794], ["N", 0.1667, 0.3333, 0.1794], ["N", 0.3333, 0.6667, 0.1794], ["N", 0.3333, 0.1667, 0.1794], ["N", 0.5, 0.5, 0.1794], ["N", 0.6667, 0.8333, 0.1794], ["N", 0.5, 0.0, 0.1794], ["N", 0.6667, 0.3333, 0.1794], ["N", 0.8333, 0.6667, 0.1794], ["N", 0.8333, 0.1667, 0.1794], ["Ga", 0.0, 0.5, 0.221], ["Ga", 0.1667, 0.8333, 0.221], ["Ga", 0.0, 0.0, 0.221], ["Ga", 0.1667, 0.3333, 0.221], ["Ga", 0.3333, 0.6667, 0.221], ["Ga", 0.3333, 0.1667, 0.221], ["Ga", 0.5, 0.5, 0.221], ["Ga", 0.6667, 0.8333, 0.221], ["Ga", 0.5, 0.0, 0.221], ["Ga", 0.6667, 0.3333, 0.221], ["Ga", 0.8333, 0.6667, 0.221], ["Ga", 0.8333, 0.1667, 0.221], ["N", 0.1667, 0.6667, 0.2346], ["N", 0.3333, 1.0, 0.2346], ["N", 0.1667, 0.1667, 0.2346], ["N", 0.3333, 0.5, 0.2346], ["N", 0.5, 0.8333, 0.2346], ["N", 0.5, 0.3333, 0.2346], ["N", 0.6667, 0.6667, 0.2346], ["N", 0.8333, 1.0, 0.2346], ["N", 0.6667, 0.1667, 0.2346], ["N", 0.8333, 0.5, 0.2346], ["N", 0.0, 0.8333, 0.2346], ["N", 1.0, 0.3333, 0.2346], ["H", 0.3333, 1.0, 0.2563], ["H", 0.1667, 0.1667, 0.2563], ["H", 0.3333, 0.5, 0.2563], ["H", 0.5, 0.8333, 0.2563], ["H", 0.6667, 0.6667, 0.2563], ["H", 0.6667, 0.1667, 0.2563], ["H", 0.8333, 0.5, 0.2563], ["H", 0.0, 0.8333, 0.2563], ["H", 1.0, 0.3333, 0.2563], ["O", 0.5414, 0.9949, 0.6354], ["N", 0.3661, 0.0122, 0.6957], ["O", 0.2534, 0.5409, 0.7436], ["O", 0.3016, 0.5725, 0.6867], ["O", 0.5386, 0.8857, 0.8739], ["N", 0.0683, 0.5496, 0.8958], ["Ta", 0.5486, 0.3721, 0.6579], ["Ta", 0.6715, 0.1743, 0.9435], ["N", 0.0025, 0.3581, 0.858], ["Ta", 0.5818, 0.1325, 0.7086], ["O", 0.479, 0.2631, 0.8488], ["N", 0.6269, 0.7972, 0.9594], ["Ta", 0.3498, 0.1795, 0.8795], ["O", 0.9575, 0.4776, 0.637], ["N", 0.1669, 0.1016, 0.8555], ["N", 0.2346, 0.9804, 0.7968], ["O", 0.5981, 0.785, 0.832], ["Ta", 0.9472, 0.7168, 0.8765], ["O", 0.7329, 0.4667, 0.6777], ["Ta", 0.4112, 0.7177, 0.8186], ["O", 0.2185, 0.884, 0.6367], ["O", 0.5042, 0.4982, 0.6899], ["O", 0.2623, 0.1113, 0.7382], ["Si", 0.3217, 0.4794, 0.766], ["O", 0.7628, 0.903, 0.9048], ["Ta", 0.9545, 0.889, 0.6667], ["O", 0.4989, 0.3167, 0.908], ["O", 0.4591, 0.4808, 0.962], ["O", 0.7019, 0.1748, 0.7401], ["N", 0.953, 0.9461, 0.9574], ["Si", 0.0999, 0.5398, 0.8595], ["O", 0.0555, 0.2409, 0.9049], ["N", 0.923, 0.2472, 0.8009], ["O", 0.1198, 0.3283, 0.9616], ["N", 0.6683, 0.3446, 0.9556], ["O", 0.3083, 0.3424, 0.8795], ["O", 0.3882, 0.0256, 0.8765], ["N", 0.3877, 0.5844, 0.7943], ["O", 0.3987, 0.1714, 0.6331], ["O", 0.3358, 0.8185, 0.9117], ["Ta", 0.8479, 0.3922, 0.8812], ["Si", 0.2334, 0.9648, 0.7198], ["N", 0.499, 0.493, 0.6369], ["O", 0.3456, 0.6722, 0.9639], ["O", 0.4352, 0.4493, 0.7486], ["Ta", 0.092, 0.9549, 0.8232], ["O", 0.1009, 0.8376, 0.8544], ["Si", 0.0794, 0.2454, 0.7999], ["O", 0.5279, 0.2759, 0.7169], ["O", 0.7211, 0.4974, 0.8159], ["O", 0.6046, 0.6237, 0.9173], ["O", 0.6089, 0.801, 0.653], ["N", 0.8421, 0.1335, 0.6361], ["Ta", 0.6699, 0.0063, 0.6616], ["Ta", 0.6088, 0.3055, 0.8191], ["O", 0.5221, 0.0418, 0.9643], ["O", 0.1478, 0.3189, 0.6343], ["Ta", 0.3959, 0.3459, 0.7143], ["Ta", 0.7188, 0.8941, 0.864], ["O", 0.2616, 0.1141, 0.9652], ["Ta", 0.1326, 0.9718, 0.9422], ["O", 0.8639, 0.9888, 0.6782], ["O", 0.2118, 0.3202, 0.7095], ["O", 0.0188, 0.5373, 0.6983], ["N", 0.7412, 0.2741, 0.8473], ["O", 0.3558, 0.2394, 0.6766], ["O", 0.1123, 0.6973, 0.7917], ["Si", 0.4592, 0.9477, 0.8927], ["O", 0.0486, 0.5333, 0.9543], ["Ta", 0.9249, 0.6071, 0.8075], ["N", 0.7011, 0.21, 0.6773], ["Ta", 0.8406, 0.2967, 0.7678], ["O", 0.2334, 0.8651, 0.7461], ["N", 0.0785, 0.0377, 0.6423], ["O", 0.8754, 0.4784, 0.7756], ["O", 0.5886, 0.0768, 0.9096], ["N", 0.7851, 0.5182, 0.8963], ["O", 0.3446, 0.6362, 0.6327], ["Ta", 0.2635, 0.1651, 0.7779], ["N", 0.9643, 0.57, 0.8475], ["O", 0.8671, 0.7531, 0.6377], ["O", 0.9874, 0.3501, 0.742], ["O", 0.3811, 0.8417, 0.7939], ["N", 0.9855, 0.3071, 0.6836], ["Ta", 0.4441, 0.6133, 0.9409], ["N", 0.2019, 0.3092, 0.7739], ["Ta", 0.1306, 0.2502, 0.866], ["Ta", 0.8779, 0.4151, 0.6725], ["O", 0.7769, 0.6416, 0.9562], ["O", 0.8547, 0.3034, 0.9153], ["O", 0.6645, 0.2212, 0.792], ["O", 0.8152, 0.1665, 0.9627], ["O", 0.6594, 0.3539, 0.6308], ["Ta", 0.4495, 0.6175, 0.6604], ["N", 0.0701, 0.0862, 0.7997], ["O", 0.4403, 0.2635, 0.7931], ["O", 0.2734, 0.5104, 0.9198], ["O", 0.9305, 0.7779, 0.8081], ["N", 0.1016, 0.923, 0.6942], ["Ta", 0.2726, 0.0354, 0.662], ["N", 0.8409, 0.0727, 0.8505], ["O", 0.5806, 0.9583, 0.6974], ["N", 0.0395, 0.7889, 0.9129], ["O", 0.1672, 0.3248, 0.8282], ["N", 0.171, 0.8301, 0.9604], ["Si", 0.2447, 0.8445, 0.781], ["Ta", 0.6468, 0.4675, 0.9264], ["Ta", 0.1502, 0.7094, 0.9287], ["O", 0.8331, 0.789, 0.8655], ["Ta", 0.0067, 0.1893, 0.6578], ["O", 0.2212, 0.0793, 0.9103], ["Ta", 0.1335, 0.4513, 0.7109], ["Ta", 0.0753, 0.3847, 0.9284], ["O", 0.2538, 0.6296, 0.8454], ["Ta", 0.775, 0.8123, 0.9381], ["Si", 0.8654, 0.2288, 0.8369]]}, "definitions": "The barrier for holes is the channel's valence edge less the insulator's, and that for electrons is the insulator's conduction edge less the channel's. By our own rule, the glass's valence edge passes over one filled level for every 20 anions, which in oxides usually puts it 0.2 to 0.7 eV under the highest, and with nitrogen can put it further. Its conduction edge passes over up to as many empty levels that are spread over fewer than ten atoms.", "run_times": ["r²SCAN and HSE06 on the channel's crystal (4 atoms): 11 s on 16 vCPUs (Intel Xeon).", "melt, quench and vibrations of the glass with PET-MAD, 6 runs (108 atoms): 2,252 to 3,412 s each on 4 vCPUs (AMD EPYC).", "r²SCAN relaxation of the glass in the DFT code, 6 runs (108 atoms): 176 to 829 s each on 16 vCPUs (AMD EPYC, Intel Xeon).", "levels of the glass in the DFT code, once with HSE06 and twice with dielectric-dependent PBE0, 6 runs (108 atoms): 204 to 554 s each on 16 vCPUs (AMD EPYC, Intel Xeon).", "melt and quench of the insulator on the channel with PET-MAD, 10 runs (284 atoms): 505 to 2,742 s each on 16 vCPUs (AMD EPYC, Intel Xeon).", "r²SCAN relaxation of the stack in the DFT code, 10 runs (374 atoms): 469 to 1,177 s each on 16 vCPUs (Intel Xeon)."]}